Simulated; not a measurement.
{"formula": "SrCuBiSb", "space_group": "P4/nmm", "property": "orbital make-up of the electronic states", "method": {"name": "r²SCAN+rVV10, with Löwdin's projections of the states", "program": "our DFT code", "known_error": "In our tests on 61 crystals, our DFT code and VASP agreed within 0.05 eV on a centre and 1 point on a share nine times in ten, but another choice of orbitals often changes a share by 10 to 60% of itself, and typically moves a centre by 0.1 eV, or by 0.3 for an early metal's d and 0.7 for a metal's p."}, "notes": ["Our DFT code projects the states on free atoms' orbitals, made orthogonal by Löwdin's method, and our own script averages over energy, so counts and shares are approximate.", "A shell's centre is the mean energy of the middle 80% of its filled states, over all its element's atoms, and its marks are the means around their 10% and 90% points. Its count includes its share of the bonds, so a formally empty shell has one too.", "Energies are from the Fermi level, and states are counted down to −12 eV, or −17 for Bi 6s, Bi 6p, Sb 5s and Sb 5p. A shell may have gaps between its marks, so its centre is a mean and needn't be a level. Weight in a distant band can pull a mark far out, and the centre too.", "Densities of states are of both spins, and are converged to about 5%, except beside narrow peaks and in dips. Those at the Fermi level are averaged over about 0.1 eV, so beside a steep edge they take in its tail.", "The rest of the states lies in shells that aren't named, such as most elements' outer s, or in no orbital, as between the atoms. Most metals' empty p shells aren't projected on, so their neighbours' counts and shares take in part of that weight.", "The empty d shell of Sr is projected on for the shares, and not for the counts.", "The d shell of Sr is wide enough to take in part of the neighbours' states, so its weight at the Fermi level can be too high.", "These states are calculated without spin–orbit coupling, which would split Bi 6p and Sb 5p."], "structure": {"origin_choice": 2, "cell": {"a": 4.489, "c": 10.696}, "sites": [["Sr", "2c", 0.25, 0.25, 0.2361], ["Cu", "2a", 0.75, 0.25, 0], ["Bi", "2b", 0.75, 0.25, 0.5], ["Sb", "2c", 0.25, 0.25, 0.8713]], "relaxed_in": "r²SCAN+rVV10", "starting_structure": "a calculated one from the Alexandria database"}, "values": {"filled_shells": {"Cu 3d": {"electrons_per_atom": 9.8, "centre_eV": -3.1, "lower_mark_eV": -3.9, "upper_mark_eV": -2.0}, "Bi 6s": {"electrons_per_atom": 1.8, "centre_eV": -10.55, "lower_mark_eV": -12.2, "upper_mark_eV": -6.8}, "Bi 6p": {"electrons_per_atom": 3.6, "centre_eV": -2.1, "lower_mark_eV": -5.6, "upper_mark_eV": -0.5}, "Sb 5s": {"electrons_per_atom": 1.7, "centre_eV": -9.45, "lower_mark_eV": -10.4, "upper_mark_eV": -5.2}, "Sb 5p": {"electrons_per_atom": 4.3, "centre_eV": -2.63, "lower_mark_eV": -4.8, "upper_mark_eV": -0.5}}, "states_at_the_fermi_level_per_eV_per_atom": 0.44, "mean_states_per_eV_per_atom_in_ranges_from_the_fermi_level": {"−1.5 to 0 eV": 0.59, "−0.3 to 0 eV": 0.46, "0 to 0.3 eV": 0.39, "0 to 1.5 eV": 0.26}, "shares_at_the_fermi_level_percent": {"Sb 5p": 35, "Bi 6p": 29, "Sr 4d": 19, "Cu 3d": 10, "Bi 6s": 2, "Sb 5s": 1, "the rest": 4}, "states_at_the_fermi_level_per_eV_per_atom_of_its_element": {"Sr 4d": 0.34, "Cu 3d": 0.18, "Bi 6s": 0.03, "Bi 6p": 0.51, "Sb 5s": 0.012, "Sb 5p": 0.62}}, "ground_state": {"method": "r²SCAN+rVV10", "program": "our DFT code", "energy_above_hull_meV_per_atom": 52, "magnetic_order": "none"}, "notes_on_the_results": {"notes": ["Within 1.5 eV of the Fermi level the density of states, per eV and atom and averaged over about 0.1 eV, is highest (0.73) at −1.05 eV. Within 1.5 eV of the Fermi level it is lowest (0.12) at +1.10 eV."]}, "run_times": {"this_property": ["Our DFT code, r²SCAN+rVV10 single point with density of states, 2 runs (8 atoms, 256 k-points, 1,350-point k-mesh for the density of states): 13 to 19 s each on 16 vCPUs (AMD EPYC).", "Of these, the runs added for the analysis of the shells (methods run: r²SCAN+rVV10) used 5.1 vCPU-minutes.", "Of these, the runs added for the analysis of the Fermi level (methods run: r²SCAN+rVV10) used 3.5 vCPU-minutes.", "A calculation may also rest on runs that weren't added for it."]}}